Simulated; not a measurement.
{"formula": "LiFe2F6", "space_group": "P4_2nm", "property": "orbital make-up of the electronic states", "method": {"name": "r²SCAN+U (U = 2.5 eV on Fe), with Löwdin's projections of the states", "program": "our DFT code", "known_error": "In our tests on eleven compounds of Cr to Ni, VASP's U, which acts on other orbitals than our DFT code's, gave the d states 1 to 9 points more of the valence edge, in one made the lowest empty state another band's, and moved the d states' centre up by up to 0.4 eV and the anion's p down by up to 0.6 in the five where those were compared, while another choice of orbitals often changes a share by 10 to 60% of itself."}, "notes": ["Our DFT code projects the states on free atoms' orbitals, made orthogonal by Löwdin's method, and our own script averages over energy, so counts and shares are approximate.", "A shell's centre is the mean energy of the middle 80% of its filled states, over all its element's atoms, and its marks are the means around their 10% and 90% points. Its count includes its share of the bonds, so a formally empty shell has one too.", "What a shell has below the lowest energy that is counted, as in the 2s bands of N, O and F, is left out, so its count can be short.", "Energies are from the valence-band top, and states are counted down to −12 eV. A shell may have gaps between its marks, so its centre is a mean and needn't be a level. Weight in a distant band can pull a mark far out, and the centre too.", "The U lowers the filled states of the shell that it acts on and raises the empty ones, so these figures depend on its size.", "The shares of the highest filled and the lowest empty state are means over any states that are degenerate with them. Those within 0.3 eV can differ, since a flatter band nearby can outweigh that state.", "The rest of the states lies in shells that aren't named, such as most elements' outer s, or in no orbital, as between the atoms. Most metals' empty p shells aren't projected on, so their neighbours' counts and shares take in part of that weight.", "The remaining notes are on the crystal's structure and ground state.", "In our tests on five chlorides and bromides, the gap in r²SCAN with a U was up to 1.5 eV too narrow. We have tested no fluoride, whose gap may be several eV too narrow.", "r²SCAN+U can choose the wrong magnetic order, or give one to a crystal that really has none."], "caution": "The crystal's structure or ground state is in some doubt; see the notes after the results.", "structure": {"cell": {"a": 4.666, "c": 9.287}, "sites": [["Li", "2a", 0, 0, 0], ["Fe", "2a", 0, 0, 0.3301], ["Fe", "2a", 0, 0, 0.6624], ["F", "4c", 0.1986, 0.1986, 0.5072], ["F", "4c", 0.1952, 0.1952, 0.8222], ["F", "4c", 0.2074, 0.2074, 0.1606]], "relaxed_in": "r²SCAN+U (U = 2.5 eV on Fe)", "starting_structure": "a measured one from the Crystallography Open Database"}, "values": {"filled_shells": {"Fe 3d": {"electrons_per_atom": 5.8, "centre_eV": -5.47, "lower_mark_eV": -8.9, "upper_mark_eV": -1.3}, "F 2p": {"electrons_per_atom": 5.7, "centre_eV": -5.22, "lower_mark_eV": -7.1, "upper_mark_eV": -3.7}}, "shares_within_0.3_eV_of_the_valence_band_top_percent": {"Fe 3d": 94, "F 2p": 5, "the rest": 1}, "shares_within_0.3_eV_of_the_conduction_band_bottom_percent": {"Fe 3d": 93, "F 2p": 7, "the rest": 1}, "shares_of_the_highest_filled_state_percent": {"Fe 3d": 94, "F 2p": 5, "the rest": 1}, "shares_of_the_lowest_empty_state_percent": {"Fe 3d": 94, "F 2p": 5, "the rest": 1}}, "ground_state": {"method": "r²SCAN+U", "program": "our DFT code", "energy_above_hull_meV_per_atom": 0, "magnetic_order": "antiferromagnetic"}, "notes_on_the_results": {"notes": ["The remaining notes are on the crystal's structure and ground state.", "The electrons with a U may settle in several states, and this is the lowest that a search found in this cell."]}, "run_times": {"this_property": ["Our DFT code, r²SCAN+U single point with density of states (18 atoms, 196 k-points, 864-point k-mesh for the density of states, spin-polarised): 88 s on 16 vCPUs (AMD EPYC)."]}}